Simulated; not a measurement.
{"formula": "Fr2InAmI6", "space_group": "Fm-3m", "property": "band gap", "method": {"name": "HSE06, without phonons or spin–orbit coupling", "program": "dft", "known_error": "In our tests HSE06 left no gap in two magnets that are measured to have one of about 1 eV or more."}, "notes": ["The calculation keeps the crystal's symmetry, so it could miss a gap that needs orbitals or charges to order, or atoms to pair.", "The remaining notes are on the crystal's structure and ground state.", "Nearly all the compounds of Am and Fr from which the hull is built are copies of like elements' compounds, so a missing competing phase is likelier than usual.", "A partly filled 5f shell has several states in r²SCAN, and a calculation can end in one that is up to 0.1 eV per atom above the lowest, with another gap and another ranking of the magnetic orders. In our tests, r²SCAN's volumes for metals with moments on americium ran from 4 to 15% too large. In our tests against measurement, r²SCAN bound trivalent americium too weakly, by about 0.8 eV for each Am atom, and tetravalent by 0.4. So it can make americium divalent where it really isn't.", "The ground state's moments on americium are the spins alone, without the orbital moments that spin–orbit coupling brings. In trivalent americium, the usual kind, the orbital moment cancels the spin, so americium may really have no moment.", "DFT can miss strong correlation in the 5f bands of americium, so the real states at the Fermi level may be quite different.", "Without a U, r²SCAN+rVV10 can turn an insulating oxide or halide with moments into a metal.", "r²SCAN+rVV10 can give a metal moments that are too large, or that the real one lacks, and can choose the wrong order."], "caution": "The crystal's structure or ground state is in some doubt; see the notes after the results.", "values": {"band_gap_eV": 0.0}, "structure": {"cell": {"a": 12.452}, "sites": [["Fr", "8c", 0.25, 0.25, 0.25], ["In", "4a", 0, 0, 0], ["Am", "4b", 0.5, 0.5, 0.5], ["I", "24e", 0.2508, 0, 0]], "relaxed_in": "r²SCAN+rVV10", "starting_structure": "a guess, made by putting other elements into another crystal's structure, with its cell estimated from like compounds, by learned potentials and a fit to DFT's volumes"}, "ground_state": {"method": "r²SCAN+rVV10", "program": "dft", "energy_above_hull_meV_per_atom": 39, "band_gap_eV": 0.0, "band_gap_with_spin_orbit_eV": 0.0, "magnetic_order": "antiferromagnetic", "kind_of_order_is_decided_in_this_method": false}, "notes_on_the_results": {"notes": ["The remaining notes are on the crystal's structure and ground state.", "The magnetic order is undecided, since the orders that were compared may have ended in different structures or states.", "In its magnetic order, a distortion strains the crystal by up to 0.2%, which is averaged out in the structure that is given.", "Spin–orbit coupling takes the ground state's density of states at the Fermi level from 0.42 to 0.54 per eV per atom."]}, "run_times": {"this_property": ["HSE06 single point with band energies, 2 runs (20 atoms, 4 k-points, bands at 2 k-points, spin-polarised): 8.1 to 9.2 min each on 32 vCPUs (Intel Xeon).", "PBEsol+U single point, 3 runs (20 atoms, 4 k-points, spin-polarised): 43 to 75 s each on 4 vCPUs (Intel Xeon), summing to 2.9 min.", "PBEsol+U search for the lowest filling of the orbitals (20 atoms, 4 k-points, spin-polarised, light settings): 33 s on 4 vCPUs (Intel Xeon).", "Together these used 9.5 vCPU-hours."]}}